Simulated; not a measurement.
{"film": "amorphous In–Ga–Zn oxide (In:Ga:Zn = 1:2:1)", "defect": "an oxygen vacancy", "method": "Plane-wave PAW DFT in VASP 6.6.1, with the potentials In_d, Ga_d_GW, Zn, O and H, at 450 eV, in a periodic amorphous cell of about 72 metal atoms, made self-consistent at the one k-point (¼, ¼, ¼). Each run begins with a rough one in PBEsol, which in a charged cell gives a BRMIX warning, as it starts from neutral atoms. Every run is a single point at a structure that r²SCAN relaxed in our DFT code, in a cell that a learned potential had quenched. A defect's structure is a minimum from a search about one site. It needn't be the lowest there, nor its charge the stable one. The cell has one defect for about 100 O, and a uniform background cancels any charge. Its O are matched to the perfect film's by the least movement, which also names any vacant site, and a distance from the defect is from the nearest of that site and its H. r²SCAN and LAK are meta-GGAs, and HSE06 is a screened hybrid. A shift is a core electron's binding energy, as XPS sees it, less its element's mean in the perfect cell. An initial-state shift has no hole, and is that of the depth of r²SCAN's 1s level, for the metals too. A shift with the hole comes from the cost in total energy of taking an electron from one atom's O 1s, In 3d, Ga 2p or Zn 2p shell and out of the cell, while the valence electrons relax, without spin, and the atoms and the other core electrons are held. That cost less the 1s level's depth is set against its mean over eight O, or two atoms of that metal, drawn at random from the perfect cell, and the difference is added to the initial-state shift. A defect's cell is aligned with the perfect one on the levels of the half of the atoms that lie furthest from the defect. The atoms described are any hydroxyl's O, the nearest metal to any H on metal and, where electrons are trapped, the nearby metal or pair of metals whose spheres gain most s electrons in r²SCAN. Beside an H, those must also match the metals that hold the electrons in our DFT code. If that leaves no O or no metal, the most changed one is added, which is that within 4 Å whose 1s level the defect moves most, up or down. In, Ga and Zn count as bonded to O within 2.65, 2.35 and 2.5 Å, and to H within 2.45, 2.2 and 2.25, and H to O within 1.3.", "film's_making": "The film is modelled by 8 cubic, periodic and stoichiometric cells of 171 atoms, with no surface and no hydrogen of their own. A learned potential cooled each from a melt, at 10 K/ps from 1,900 to 700 K, at no pressure. r²SCAN relaxed the cells to zero pressure, though a cube keeps a shear stress of about 1 GPa, and aged them: it put a vacancy (neutral, and +2) or a proton at each O, or a hydride beside each metal atom, relaxed, undid that and relaxed again, and kept any form that was over 0.04 eV lower with no O–O or metal–metal bond. A wider search can still find lower ones. A sputtered or ALD film isn't made so, and its structure may differ.", "known_errors": "An initial-state shift can have the wrong sign beside a defect: in our first 450 or so defects, r²SCAN's hole added 0.4 to 1.0 eV at a hydroxyl, and took 0.3 to 1.0 eV from a metal with trapped electrons, 0.2 ± 0.1 from a hydride's metal and 0.1 ± 0.2 from an O beside a vacancy. Beside a charged defect that was alone, with no free carriers, the shifts would be roughly 0.2 eV higher for each positive charge and lower for each negative one, which can be 100% of them, and that isn't added. The few drawn atoms leave the zero of the shifts with a hole unsure by about 0.04 eV, or 8% of a shift of 0.5 eV. In five defects' cells, a cutoff of 600 eV or four k-points moved r²SCAN's shifts by at most 0.01 eV, or 2% of their mean size. Between gases, such shifts were within about 5% of those of PySCF with all electrons, though each metal had only two or three gases. No larger cell was tried, and no second code has repeated a film.", "lab_check": "Against hydroxyls' measured O 1s shifts in eight crystalline hydroxides and oxyhydroxides, r²SCAN's were 14% (0.16 eV) off on average, mostly too small, which passes our bar of 25%. LAK's and HSE06's were 12% off. In amorphous InGaZnO₄, ZnGa₂O₄ and ZnAl₂O₄, seven separations of O 1s from a metal's line, less the same in that metal's own oxide, were 92% (0.23 eV) off in r²SCAN, which misses that bar, though the sources themselves scatter by 0.1 to 0.3 eV. The shifts of metal–metal bonds in GaSe and InSe had the right sign and were 33% too small, but are too few for a test. No shift at a vacancy or a hydride was checked.", "series": "XPS shifts: oxygen vacancies in amorphous In–Ga–Zn oxide (In:Ga:Zn = 1:2:1)", "cell": {"name": "cell 7, site 97", "atoms_with_no_defect": "In18 Ga36 Zn18 O99", "side_Å": 12.81, "film's_density_g/cm³": 5.66}, "charge": "0", "metals_about_the_vacant_site_in_the_perfect_film": "InGa2", "atoms_within_4_Å_of_the_defect_or_described_below,_by_their_numbers_in_this_cell,_xyz_in_Å": "the vacant site: 0.00 0.00 0.00; Ga 26: 0.42 0.23 -1.45; Ga 47: -0.11 1.22 1.01; In 5: -0.13 -2.32 -0.07; O 76: 0.70 -1.60 -1.88; O 112: -2.33 -1.25 -0.07; O 160: 2.06 -1.71 0.56; O 104: -1.85 1.15 1.78; O 144: 1.06 0.99 2.46; O 94: -0.36 -1.94 2.07; Zn 62: 1.44 -0.93 2.33; Zn 65: -2.00 -0.83 1.92; O 103: 0.31 2.87 0.23; O 117: 2.51 0.60 -1.41; O 150: -2.39 1.64 -0.78; O 95: -1.49 -0.32 -2.62; O 91: 0.11 1.78 -2.57; Ga 48: -2.81 -0.01 -1.38; Zn 61: 2.04 2.49 -0.54; In 10: -1.00 3.15 -1.37; In 13: 3.63 -1.14 -0.88; Ga 21: -3.40 1.89 0.82", "atoms": [{"line": "O 1s of atom 95", "is": "the most changed O within 4 Å", "neighbours_(and_how_many_O_each_metal_has)": "Ga at 1.83 Å (4 O), Ga at 1.85 Å (5 O), Zn at 1.97 Å (4 O), Ga at 2.31 Å (4 O)", "from_the_defect_Å": 3.03, "in_the_perfect_film": "Ga at 1.85 Å (4 O), Ga at 1.87 Å (5 O), Zn at 2.00 Å (4 O), Ga at 2.14 Å (5 O)", "moved_from_there_Å": 0.03, "initial-state_shift_in_r²SCAN_eV": -0.11, "of_which_the_change_from_the_perfect_film_eV": -0.29, "shift_with_the_hole_eV": {"r²SCAN": -0.04, "LAK": -0.06, "HSE06": -0.05}}, {"line": "Ga 2p of atom 26", "is": "a metal with a share of the trapped electrons", "neighbours": "O at 1.90, 1.93, 2.12 and 2.31 Å; nearest metal Ga at 2.70 Å", "from_the_defect_Å": 1.53, "in_the_perfect_film": "O at 1.85, 1.87, 1.88, 2.08 and 2.14 Å; nearest metal In at 2.99 Å", "moved_from_there_Å": 0.34, "s_electrons_gained_in_r²SCAN": 0.1, "initial-state_shift_in_r²SCAN_eV": 0.27, "of_which_the_change_from_the_perfect_film_eV": 0.17, "shift_with_the_hole_eV": {"r²SCAN": -0.3, "LAK": -0.29, "HSE06": -0.34}}, {"line": "Ga 2p of atom 47", "is": "a metal with a share of the trapped electrons", "neighbours": "O at 1.87, 1.88 and 1.91 Å; nearest metal Ga at 2.70 Å", "from_the_defect_Å": 1.58, "in_the_perfect_film": "O at 1.84, 1.84, 1.86 and 1.87 Å; nearest metal Zn at 2.93 Å", "moved_from_there_Å": 0.3, "s_electrons_gained_in_r²SCAN": 0.06, "initial-state_shift_in_r²SCAN_eV": -0.13, "of_which_the_change_from_the_perfect_film_eV": 0.19, "shift_with_the_hole_eV": {"r²SCAN": -0.64, "LAK": -0.69, "HSE06": -0.68}}], "other_atoms_within_4_Å": {"columns": "the atom (and its neighbours), its distance from the defect in Å, its initial-state shift in r²SCAN, and the change in that from the perfect film, in eV", "rows": ["In 5 (6 O, was 7 O) 2.33 0.25 0.25", "O 76 (In2Ga) 2.56 -0.11 0.14", "O 112 (In2GaZn) 2.65 0.14 0.23", "O 160 (In2GaZn) 2.73 -0.15 0.09", "O 104 (Ga2Zn, was Ga3Zn) 2.82 0.00 -0.25", "O 144 (InGaZn) 2.85 -0.39 -0.08", "O 94 (In2Zn2) 2.86 0.06 0.15", "Zn 62 (4 O) 2.89 -0.44 0.02", "Zn 65 (4 O) 2.90 0.20 -0.02", "O 103 (InGaZn) 2.90 -0.21 -0.19", "O 117 (InGa2Zn) 2.94 0.56 -0.13", "O 150 (InGa2) 3.00 -0.55 -0.07", "O 91 (InGaZn) 3.12 -0.15 -0.20", "Ga 48 (4 O) 3.13 -0.18 0.01", "Zn 61 (4 O) 3.27 0.20 -0.02", "In 10 (5 O) 3.58 -0.12 -0.08", "In 13 (6 O) 3.90 0.66 -0.04", "Ga 21 (5 O) 3.97 -0.23 -0.09"]}, "initial-state_shifts_in_r²SCAN_of_the_cell's_98_O": {"mean_change_from_the_perfect_film_of_the_11_within_4_Å_eV": -0.06, "greatest_eV": {"here": 0.85, "at_the_same_sites_in_the_perfect_film": 0.83}, "number_over_+0.8_eV": {"here": 2, "at_the_same_sites_in_the_perfect_film": 3}}, "mean_seconds_for_one_hole_on_16_vCPUs,_with_the_last_two_starting_from_r²SCAN's_orbitals": {"the start in PBEsol": 290, "r²SCAN": 520, "LAK": 588, "HSE06": 2979}, "run_times": ["r²SCAN ground state, with core levels and field gradients, in VASP, 2 runs (170 to 171 atoms): 625 to 662 s each on 16 vCPUs (AMD EPYC, Intel Xeon).", "single points with a core hole in r²SCAN, then LAK, then HSE06, in VASP, 3 runs (170 atoms): 3,602 to 5,453 s each on 16 vCPUs (AMD EPYC, Intel Xeon).", "LAK ground state, with core levels and field gradients, in VASP (170 atoms): 740 s on 16 vCPUs (Intel Xeon).", "HSE06 ground state, with core levels and field gradients, in VASP (170 atoms): 3,013 s on 16 vCPUs (AMD EPYC)."]}